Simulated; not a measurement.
{"formula": "CaBi2O4", "space_group": "Pnma", "property": "orbital make-up of the electronic states", "method": {"name": "r²SCAN, with Löwdin's projections of the states", "program": "our DFT code", "known_error": "In our tests on 61 crystals, our DFT code and VASP agreed within 0.05 eV on a centre and 1 point on a share nine times in ten, but another choice of orbitals often changes a share by 10 to 60% of itself, and typically moves a centre by 0.1 eV, or by 0.3 for an early metal's d and 0.7 for a metal's p."}, "notes": ["Our DFT code projects the states on free atoms' orbitals, made orthogonal by Löwdin's method, and our own script averages over energy, so counts and shares are approximate.", "A shell's centre is the mean energy of the middle 80% of its filled states, over all its element's atoms, and its marks are the means around their 10% and 90% points. Its count includes its share of the bonds, so a formally empty shell has one too.", "What a shell has below the lowest energy that is counted, as in the 2s bands of N, O and F, is left out, so its count can be short.", "Energies are from the valence-band top, and states are counted down to −12 eV, or −17 for Bi 6s. A shell may have gaps between its marks, so its centre is a mean and needn't be a level. Weight in a distant band can pull a mark far out, and the centre too.", "The shares of the highest filled and the lowest empty state are means over any states that are degenerate with them. Those within 0.3 eV can differ, since a flatter band nearby can outweigh that state.", "The rest of the states lies in shells that aren't named, such as most elements' outer s, or in no orbital, as between the atoms. Most metals' empty p shells aren't projected on, so their neighbours' counts and shares take in part of that weight.", "The empty d shell of Ca is projected on for the shares, and not for the counts.", "The d shell of Ca is wide enough to take in part of the neighbours' states, so its weight in the filled states can be too high.", "These states are calculated without spin–orbit coupling, which would split Bi 6p.", "The remaining notes are on the crystal's structure and ground state.", "With spin–orbit coupling a gap in r²SCAN is usually too narrow, so it needn't be nearer the real one than the gap without."], "caution": "The crystal's structure or ground state is in some doubt; see the notes after the results.", "structure": {"cell": {"a": 10.35, "b": 3.33, "c": 12.965}, "sites": [["Ca", "4c", 0.2122, 0.25, 0.1584], ["Bi", "4c", 0.0329, 0.25, 0.3628], ["Bi", "4c", 0.097, 0.25, 0.9005], ["O", "4c", 0.1209, 0.25, 0.6278], ["O", "4c", 0.3367, 0.25, 0.7899], ["O", "4c", 0.3994, 0.25, 0.5456], ["O", "4c", 0.4721, 0.25, 0.3002]], "relaxed_in": "r²SCAN", "starting_structure": "a calculated one from the Materials Project"}, "values": {"filled_shells": {"Bi 6s": {"electrons_per_atom": 1.7, "centre_eV": -8.69, "lower_mark_eV": -10.5, "upper_mark_eV": -1.1}, "Bi 6p": {"electrons_per_atom": 1.5, "centre_eV": -3.76, "lower_mark_eV": -5.2, "upper_mark_eV": -1.6}, "O 2p": {"electrons_per_atom": 5.1, "centre_eV": -2.48, "lower_mark_eV": -5.2, "upper_mark_eV": -0.7}}, "shares_within_0.3_eV_of_the_valence_band_top_percent": {"O 2p": 80, "Bi 6s": 10, "Bi 6p": 4, "Ca 3d": 3, "the rest": 2}, "shares_within_0.3_eV_of_the_conduction_band_bottom_percent": {"Bi 6p": 57, "O 2p": 16, "Ca 3d": 5, "Bi 6s": 2, "the rest": 20}, "shares_of_the_highest_filled_state_percent": {"O 2p": 84, "Bi 6s": 8, "Bi 6p": 3, "Ca 3d": 2, "the rest": 2}, "shares_of_the_lowest_empty_state_percent": {"Bi 6p": 59, "O 2p": 15, "Ca 3d": 5, "Bi 6s": 1, "the rest": 20}}, "ground_state": {"method": "r²SCAN", "program": "our DFT code", "energy_above_hull_meV_per_atom": 114, "magnetic_order": "none"}, "notes_on_the_results": {"notes": ["The remaining notes are on the crystal's structure and ground state.", "The crystal's relaxation moved far from the starting structure.", "The crystal lies 114 meV per atom above another structure of this formula, one from the Materials Project in space group C2/c.", "Without spin–orbit coupling, a wide gap in r²SCAN of an oxide of Bi is typically within about 10% of the measured edge of absorption."]}, "run_times": {"this_property": ["Our DFT code, r²SCAN single point with density of states, 2 runs (28 atoms, 72 k-points, 510-point k-mesh for the density of states): 83 s to 1.7 min each on 16 vCPUs (Intel Xeon).", "Of these, the runs added for the analysis of the shells (methods run: r²SCAN) used 22 vCPU-minutes.", "Of these, the runs added for the analysis of the band edges (methods run: r²SCAN) used 27 vCPU-minutes.", "A calculation may also rest on runs that weren't added for it."]}}